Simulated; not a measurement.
{"formula": "Lu2(SO4)3", "space_group": "R-3c", "property": "effective masses", "method": {"name": "r²SCAN without spin–orbit coupling or phonons, as the bare bands' conductivity masses, averaged over each edge's carriers at 300 K", "program": "The DFT code and BoltzTraP2 26.3.1", "known_error": "We have no test on bands as narrow as its holes', whose masses depend strongly on the functional, and whose real carriers often hop as small polarons, while in our tests the electrons' masses of 12 semiconductors were 8% off HSE06's."}, "notes": ["A carrier's mass is the harmonic mean over directions.", "The distance to the next band is the least at one k-point, among the states within 0.1 eV of the edge.", "A density-of-states mass gives the effective density of states at 300 K, and can lie under the conductivity mass where a band isn't parabolic.", "r²SCAN puts lutetium's filled 4f level too high, so it may form the valence top here or mix into it, where a real crystal's doesn't.", "The remaining notes are on the crystal's structure and ground state.", "The gap in r²SCAN is typically 20 to 30% too narrow, by our tests."], "structure": {"cell": {"a": 9.074, "c": 23.416}, "sites": [["Lu", "12c", 0, 0, 0.1438], ["S", "18e", 0.2855, 0, 0.25], ["O", "36f", 0.0283, 0.2071, 0.1993], ["O", "36f", 0.0296, 0.2122, 0.9081]], "relaxed_in": "r²SCAN", "starting_structure": "a calculated one from the Materials Project"}, "values": {"electron_mass_mₑ": 0.58, "electron_masses_by_direction_mₑ": {"in the ab plane": 0.58, "along c": 0.59}, "electron_density_of_states_mass_mₑ": 0.57, "effective_density_of_conduction_states_at_300_K_per_cm3": 1.1e+19, "conduction_bottom_at": "Γ", "distance_to_the_next_conduction_band_eV": 0.37, "hole_mass_mₑ": 11, "hole_masses_by_direction_mₑ": {"in the ab plane": 10, "along c": 12}, "hole_density_of_states_mass_mₑ": 9.5, "effective_density_of_valence_states_at_300_K_per_cm3": 7.3e+20, "valence_top_at": "Γ", "distance_to_the_next_valence_band_eV": 0.0}, "ground_state": {"method": "r²SCAN", "program": "dft", "energy_above_hull_meV_per_atom": 0, "magnetic_order": "none"}, "notes_on_the_results": {"notes": ["The remaining notes are on the crystal's structure and ground state.", "An estimate puts this formula's other structure higher. It rests on a stored DFT result in the DFT code's r²SCAN+rVV10, shifted by a fit to the scale of the DFT code's r²SCAN. Only the shift depends on a structure that a learned potential relaxed."]}, "run_times": {"this_property": ["r²SCAN single point with band energies, 5 runs (34 atoms, 16 k-points): from 22 s (bands at 17 k-points) to 2.8 min (bands at 320 k-points) on 16 vCPUs (Intel Xeon), summing to 5.7 min.", "BoltzTraP2, band interpolation and Boltzmann transport (34 atoms, 16 bands, 177 irreducible k-points): 6 s on 4 vCPUs (AMD EPYC).", "Together these used 91 vCPU-minutes."]}}